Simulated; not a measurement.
{"formula": "SrAg2Sb2", "space_group": "I4/mmm", "property": "orbital make-up of the electronic states", "method": {"name": "r²SCAN+rVV10, with Löwdin's projections of the states", "program": "our DFT code", "known_error": "In our tests on 61 crystals, our DFT code and VASP agreed within 0.05 eV on a centre and 1 point on a share nine times in ten, but another choice of orbitals often changes a share by 10 to 60% of itself, and typically moves a centre by 0.1 eV, or by 0.3 for an early metal's d and 0.7 for a metal's p."}, "notes": ["Our DFT code projects the states on free atoms' orbitals, made orthogonal by Löwdin's method, and our own script averages over energy, so counts and shares are approximate.", "A shell's centre is the mean energy of the middle 80% of its filled states, over all its element's atoms, and its marks are the means around their 10% and 90% points. Its count includes its share of the bonds, so a formally empty shell has one too.", "Energies are from the Fermi level, and states are counted down to −12 eV, or −17 for Sb 5s and Sb 5p. A shell may have gaps between its marks, so its centre is a mean and needn't be a level. Weight in a distant band can pull a mark far out, and the centre too.", "Densities of states are of both spins, and are converged to about 5%, except beside narrow peaks and in dips. Those at the Fermi level are averaged over about 0.1 eV, so beside a steep edge they take in its tail.", "The rest of the states lies in shells that aren't named, such as most elements' outer s, or in no orbital, as between the atoms. Most metals' empty p shells aren't projected on, so their neighbours' counts and shares take in part of that weight.", "The empty d shell of Sr is projected on for the shares, and not for the counts.", "The d shell of Sr is wide enough to take in part of the neighbours' states, so its weight at the Fermi level can be too high.", "These states are calculated without spin–orbit coupling, which would split Sb 5p."], "caution": "The crystal's structure or ground state is in some doubt; see the notes after the results.", "structure": {"cell": {"a": 4.592, "c": 12.363}, "sites": [["Sr", "2a", 0, 0, 0], ["Ag", "4d", 0, 0.5, 0.25], ["Sb", "4e", 0, 0, 0.3816]], "relaxed_in": "r²SCAN+rVV10", "starting_structure": "a calculated one from the Open Quantum Materials Database"}, "values": {"filled_shells": {"Ag 4d": {"electrons_per_atom": 9.9, "centre_eV": -5.28, "lower_mark_eV": -6.0, "upper_mark_eV": -4.0}, "Sb 5s": {"electrons_per_atom": 1.8, "centre_eV": -9.86, "lower_mark_eV": -11.2, "upper_mark_eV": -4.1}, "Sb 5p": {"electrons_per_atom": 4.1, "centre_eV": -3.24, "lower_mark_eV": -6.0, "upper_mark_eV": -0.9}}, "states_at_the_fermi_level_per_eV_per_atom": 0.43, "mean_states_per_eV_per_atom_in_ranges_from_the_fermi_level": {"−1.5 to 0 eV": 0.28, "−0.3 to 0 eV": 0.33, "0 to 0.3 eV": 0.41, "0 to 1.5 eV": 0.28}, "shares_at_the_fermi_level_percent": {"Sb 5p": 55, "Sr 4d": 18, "Sb 5s": 7, "Ag 4d": 6, "the rest": 14}, "states_at_the_fermi_level_per_eV_per_atom_of_its_element": {"Sr 4d": 0.39, "Ag 4d": 0.063, "Sb 5s": 0.075, "Sb 5p": 0.6}}, "ground_state": {"method": "r²SCAN+rVV10", "program": "our DFT code", "energy_above_hull_meV_per_atom": 66, "magnetic_order": "none"}, "notes_on_the_results": {"notes": ["Within 1.5 eV of the Fermi level the density of states, per eV and atom and averaged over about 0.1 eV, is highest (0.45) at the lower end of that range. Within 1.5 eV of the Fermi level it is lowest (0.17) at +1.20 eV.", "The remaining notes are on the crystal's structure and ground state.", "Another structure of this formula, one built by analogy with a form of SrCu₂Sb₂, in space group P4/nmm, lies 33 meV per atom below the crystal."]}, "run_times": {"this_property": ["Our DFT code, r²SCAN+rVV10 single point with density of states, 2 runs (5 atoms, 8×8×8 k-mesh, 15×15×15 k-mesh for the density of states): 9 to 15 s each on 16 vCPUs.", "Of these, the runs added for the analysis of the shells (methods run: r²SCAN+rVV10) used 4.0 vCPU-minutes.", "Of these, the runs added for the analysis of the Fermi level (methods run: r²SCAN+rVV10) used 2.4 vCPU-minutes.", "A calculation may also rest on runs that weren't added for it."]}}